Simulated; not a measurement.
{"material": "amorphous Hf₅₂Si₃₂La₁₆ oxynitride with 20% N", "nominal_atomic_percent": {"Hf": 18.94, "La": 5.83, "N": 12.72, "O": 50.86, "Si": 11.66}, "how_its_cells_were_made": "The learned potential PET-MAD-S 1.6 cooled 6 melts of about 97 atoms (starting temperature 4100 to 4500 K) at 91 to 99 K/ps, with its pressure corrected to DFT's, to 45% of their starting temperature, and then to 300 K in a few ps. VASP, in r²SCAN+rVV10 without spin, then relaxed each glass's atoms and volume at 0 K. Springs kept the hot anions from pairing. So fast a quench leaves more disorder than a real glass has, and the composition may really crystallise or unmix.", "cell": "Number 2 of 6. One cell's values scatter about the glass's.", "atoms_in_the_cell": {"Hf": 19, "La": 5, "N": 13, "O": 50, "Si": 12}, "structure": {"method": "A learned potential's quench, last relaxed in r²SCAN+rVV10 by our DFT code.", "cubic_cell_side_angstrom": 10.75, "positions_angstrom": {"Hf": [[6.5, 6.89, 0.69], [7.87, 3.09, 6.15], [5.8, 2.05, 3.39], [3.48, 6.84, 9.47], [3.28, 0.07, 10.27], [3.52, 10.62, 2.68], [1.81, 2.5, 8.59], [0.5, 5.6, 4.55], [0.53, 0.35, 1.13], [0.19, 10.52, 5.08], [9.91, 8.44, 10.51], [2.64, 3.34, 0.72], [3.18, 0.6, 6.22], [1.38, 9.36, 8.2], [7.1, 10.66, 5.81], [9.29, 0.81, 8.54], [2.58, 8.27, 4.88], [4.77, 9.3, 7.93], [8.77, 1.33, 3.04]], "La": [[6.76, 0.15, 0.23], [5.71, 3.73, 9.34], [9.19, 8.15, 2.99], [9.42, 3.45, 0.23], [6.26, 6.72, 6.04]], "N": [[1.48, 3.96, 6.96], [5.83, 8.51, 2.04], [2.83, 9.27, 6.65], [2.0, 6.29, 8.11], [3.14, 8.87, 9.43], [7.33, 1.86, 4.58], [4.78, 6.26, 1.85], [3.87, 2.51, 4.85], [5.36, 10.71, 3.71], [8.1, 1.19, 7.03], [6.82, 9.0, 7.18], [1.21, 3.66, 4.28], [1.84, 1.7, 10.65]], "O": [[0.25, 10.19, 9.89], [7.6, 4.81, 7.64], [9.46, 5.92, 3.78], [7.89, 1.92, 9.72], [7.01, 1.85, 1.87], [5.68, 4.06, 3.3], [0.06, 0.75, 3.18], [7.53, 4.8, 4.85], [3.17, 4.3, 2.72], [9.52, 1.33, 1.04], [7.54, 5.86, 2.2], [2.38, 6.38, 0.35], [9.02, 10.57, 4.72], [5.9, 3.17, 6.77], [7.77, 5.08, 10.22], [10.45, 9.29, 1.48], [8.2, 8.06, 0.7], [5.28, 5.91, 9.96], [4.54, 0.6, 1.04], [10.54, 6.31, 6.42], [10.55, 2.34, 8.83], [5.08, 0.09, 6.47], [2.42, 10.51, 4.44], [3.06, 3.82, 9.56], [0.57, 8.57, 4.61], [2.29, 10.1, 1.18], [8.21, 7.19, 8.68], [2.27, 6.27, 5.43], [1.18, 6.37, 2.82], [4.04, 4.84, 6.61], [5.02, 0.18, 9.24], [8.48, 9.71, 9.31], [4.74, 3.65, 0.88], [2.69, 1.88, 2.57], [10.62, 10.3, 7.13], [4.62, 7.33, 4.48], [0.9, 4.37, 1.01], [3.25, 8.53, 2.92], [3.62, 2.33, 7.42], [6.18, 8.5, 9.76], [2.32, 0.51, 8.28], [1.16, 1.49, 5.98], [7.14, 8.75, 4.45], [10.49, 6.7, 0.64], [10.02, 5.33, 8.82], [7.82, 10.25, 2.45], [4.67, 7.27, 7.67], [9.85, 3.27, 5.78], [0.05, 7.82, 8.69], [8.87, 3.54, 2.75]], "Si": [[4.71, 4.66, 2.2], [2.68, 3.06, 3.73], [0.28, 6.35, 7.95], [6.48, 9.57, 3.17], [2.47, 5.33, 6.8], [8.2, 4.91, 3.36], [4.37, 3.24, 6.3], [0.69, 3.05, 5.78], [4.62, 7.58, 2.83], [8.4, 5.58, 8.8], [7.41, 8.61, 8.68], [1.08, 6.02, 1.23]]}}, "density": {"method": "The volume that VASP's r²SCAN+rVV10 gave after the learned potential's quench.", "known_error": "It was 4% from the measured density (root mean square) in 45 oxide glasses and dense films.", "g_per_cm3": 7.22}, "thermal_conductivity": {"method": "Calculated by the harmonic theory of Allen and Feldman, in r²SCAN+rVV10 without spin, by our plane-wave PAW DFT code. That relaxed the cell's atoms again at its volume, to 0.003 eV/Å, and found its force constants by perturbation theory, at 500 eV and Γ. They were interpolated to 4×4×4 wavevectors, with the long-ranged forces of the Born charges. A mode's diffusivity sums its couplings to the others by the heat flux, and we gave that sum's delta function a Gaussian's standard deviation of 1.3 meV, which is four spacings of the lower half of the modes. The modes have Bose–Einstein statistics, and the structure is frozen at every temperature. Anharmonicity, the long free paths of sound waves, any electrons' heat and a film's interfaces are left out.", "known_error": "It usually reads low, and it failed its check on films. For about 55 bulk oxide glasses at room temperature, it gave a median 0.8 of the measured value, and 0.65 to 1.1 for eight in ten. About a quarter of those were measured as diffusivities, which we multiplied by our own heat capacities. For 19 oxide and nitride films the median was 0.8 too, but that range was 0.5 to 1.6, and it predicted the changes between one laboratory's films no better than assuming none. In–Zn and In–Ga–Zn oxides read 0.45 to 0.75, and no oxide of Hf or Zr could be checked. Other temperatures are nearly unchecked, and the cold values can be much lower still, as Si₃N₄'s was at 100 K.", "at_300_k_w_per_m_k": 0.751, "along_x_y_and_z_at_300_k_w_per_m_k": [0.799, 0.692, 0.761], "by_temperature_w_per_m_k": {"100 K": 0.373, "150 K": 0.513, "200 K": 0.618, "250 K": 0.694, "300 K": 0.751, "400 K": 0.824, "500 K": 0.867, "600 K": 0.893}}, "dielectric_response": {"method": "Perturbation theory in r²SCAN+rVV10 by our DFT code, on a shifted 2×2×2 mesh, with the ions' part from the harmonic modes at Γ. One soft mode can dominate that part in a cell.", "known_error": "These weren't themselves checked against measurements. In 356 oxide cells both constants were a median 2% above those of a method in VASP, whose static constant erred by about 25% against measured oxides. That one was 1.6 to 1.8 times too high for five of nine films with much La or Zr, and only 0.4 to 0.6 of the four highest measured constants, those of Nb₂O₅, SrTa₂O₆, LaLuO₃ and a bismuth borate.", "electronic_dielectric_constant": 4.28, "static_dielectric_constant": 20.1, "mean_born_charges_e": {"Hf": 4.82, "La": 4.28, "N": -2.78, "O": -2.36, "Si": 3.42}}, "run_times": ["r²SCAN+rVV10 relaxation, perturbation theory with a field and Allen–Feldman sums in our DFT code (99 atoms): 762 s on 16 vCPUs (AMD EPYC)."]}